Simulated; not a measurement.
{"material": "amorphous Hf₀.₅Sc₀.₅O₁.₅N₀.₁₇ on monolayer MoTe₂", "family": "amorphous insulators on monolayer channels", "design": {"channel": "MoTe2", "host": "Hf", "guest": "Sc", "share": 0.5, "nitrogen": 0.1}, "what": "band alignment of amorphous Hf₀.₅Sc₀.₅O₁.₅N₀.₁₇ and monolayer MoTe₂, as the mean of 16 stacks", "method": "A stack is periodic, with one perfect trigonal prismatic sheet of 12 formula units between the two faces of a film of the insulator. The film was melted and quenched alone by the learned potential PET-MAD, with every mass set to 25 u, and four hydrogens on each face, which extra anions balance (two H₂O in an oxide). Restraints kept it within 21 Å, the anions apart, and each hydrogen on an anion near its face. That potential, with D3's dispersion, laid the sheet on the film and set the stack's height. Then r²SCAN+rVV10 relaxed its atoms for up to about eight steps at Γ, and r²SCAN at one other k-point lined up the sheet and the film's middle by the potentials at their atoms. The insulator's edges are medians over 6 cells of the glass alone, which PET-MAD quenched and r²SCAN relaxed. They are from PBE0 with 1/ε∞ of exact exchange, in one snapshot of PET-MAD's zero-point and 300 K vibrations. The sheet is cut from the 2H crystal, as r²SCAN+rVV10 relaxes that. Its edges are the free sheet's in HSE06, each moved as spin–orbit coupling moves r²SCAN's. The code is our DFT code, but for the crystal, the spin–orbit shifts and the glass's ε∞, which are VASP's. The optical permittivity is from r²SCAN in VASP.", "check_against_measurements": {"summary": "This method failed its check, against 20 barriers for holes by photoemission on MoS₂ and WS₂ of one or more layers. A change of insulator was 1.31 eV off (root mean square), where 0.5 was allowed and predicting no change gives 1.28. The values were 1.0 eV off, and the worst, one each of TiO₂ and ZnO, 2.5 eV. Three changes of channel on silica were 0.95 eV off, against 0.57. Six conduction edges by internal photoemission were from 0.4 eV too low to 1.4 eV too high. These figures are from before hydrogen was tethered to the anions in the melt. The channel's gap, which the barrier for electrons subtracts, is unchecked, as are the density, the permittivity and the bonds.", "properties": {}}, "caveats": ["The barriers rest on the dipoles of the film's faces, which the potential and the assumed amount of hydrogen set, and the standard errors leave that out. The potential feels no long-range field, and nothing keeps a film unpolarised. So a stack's barriers are for the film's middle, between faces whose own can differ by 2 eV. An insulator that is grown on a sheet may meet it quite differently, and its screening of the sheet's gap isn't included.", "A stack has a gap if r²SCAN gives it over 0.3 eV at its one k-point. The others are averaged in, and the mean is unsound if they are the majority.", "By our own rule, a cell is partly crystallised if its cations' strongest Bragg peak is over half a perfect crystal's. Glassy ones have 0.15 to 0.4 of it, and some lie between.", "The hybrid's gaps of these glasses can miss those of real films by about 2 eV either way. Silica's is 9.9 eV against a measured 8.9 (Afanas'ev and Stesmans, 2000).", "The quick quench leaves defects in some films, such as molecules of water, or silicon with under four anions."], "percent_of_stacks_with_a_gap": 100.0, "channel_gap_ev": 1.373, "values": {"electron_barrier_ev": 1.89, "hole_barrier_ev": 1.794, "insulator_gap_ev": 5.056, "density_g_cm3": 6.571, "optical_permittivity": 4.363}, "standard_errors_of_sampling": {"electron_barrier_ev": 0.135, "hole_barrier_ev": 0.087, "insulator_gap_ev": 0.139, "density_g_cm3": 0.075, "optical_permittivity": 0.053}, "standard_deviation_between_stacks_ev": 0.27, "with_the_glass_edges_from": {"r2scan": {"electron_barrier_ev": 1.237, "hole_barrier_ev": 1.118}, "hse06": {"electron_barrier_ev": 1.722, "hole_barrier_ev": 1.67}, "dielectric_dependent_pbe0_at_rest": {"electron_barrier_ev": 1.988, "hole_barrier_ev": 1.938}}, "partly_crystallised_but_counted_with_the_rest": {"stacks": "1 of 16", "cells_of_the_glass": "1 of 6"}, "estimate_for_four_sheets": {"how": "No such stack was calculated. Four free sheets' edges are placed by the potentials at their outermost sheet's atoms, in the monolayer's line-up. They are from a 6×6 k-mesh, which can widen the gap by about 0.1 eV.", "electron_barrier_ev": 1.91, "hole_barrier_ev": 1.787, "channel_gap_ev": 1.36}, "definitions": "The barrier for holes is the channel's valence edge less the insulator's, and that for electrons is the insulator's conduction edge less the channel's. By our own rule, the glass's valence edge passes over one filled level for every 20 anions, which in oxides usually puts it 0.2 to 0.7 eV under the highest, and with nitrogen can put it further. Its conduction edge passes over up to as many empty levels that are spread over fewer than ten atoms.", "run_times": ["r²SCAN and HSE06 on the channel in our DFT code, 2 runs (3 to 12 atoms): 17 to 235 s each on 16 vCPUs (AMD EPYC, Intel Xeon).", "melt, quench and vibrations of the glass with PET-MAD, 6 runs (101 atoms): 1,598 to 2,360 s each on 4 vCPUs (AMD EPYC).", "r²SCAN relaxation of the glass in our DFT code, 6 runs (101 atoms): 128 to 354 s each on 16 vCPUs (AMD EPYC, Intel Xeon).", "levels of the glass in our DFT code, once with HSE06 and twice with dielectric-dependent PBE0, 6 runs (101 atoms): 364 to 923 s each on 16 vCPUs (AMD EPYC, Intel Xeon).", "melt and quench of the film with PET-MAD, 16 runs (156 atoms): 2,751 to 3,419 s each on 4 vCPUs (AMD EPYC).", "relaxation of the sheet on the film with PET-MAD and D3, 16 runs (192 atoms): 539 to 906 s each on 4 vCPUs (AMD EPYC).", "r²SCAN+rVV10 relaxation of the stack in our DFT code, 16 runs (192 atoms): 168 to 335 s each on 16 vCPUs (AMD EPYC, Intel Xeon)."]}